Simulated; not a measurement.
{"formula": "Ba2Mn2AlF11", "space_group": "P3_2", "property": "relaxed structure and formation energy", "method": {"name": "r²SCAN+U (U = 1.7 eV on Mn)", "program": "dft", "known_error": "On oxides and halides with a U in our tests, it missed measured formation enthalpies by 0.03 eV per atom and volumes by 1% on average. Its competing phases and elements may have used any of our builds. Put on one zero, their energies agreed within 0.13 meV per atom in nine of ten, but about one magnetic run in fifty ended in another state."}, "notes": ["The hull is built from a list of measured and predicted phases of these elements, in the same method. Most of those were relaxed by a learned potential and then loosely by DFT, which in a few left the potential's cell as it was.", "The energies of the metals with a U, and of O₂, F₂ and Cl₂, each have a shift that is fitted to measured formation enthalpies.", "In our tests on fluorides of Cr and Co, the method favoured the metal's higher valence by about 0.2 eV per metal atom, which bears on the energy above the hull.", "A label such as Ba1 counts that element's sites, in the structure's order.", "The formation energy is relative to bcc Ba, Mn's fitted energy, fcc Al and F₂'s fitted energy.", "In our tests on five chlorides and bromides, the gap in r²SCAN with a U was up to 1.5 eV too narrow. We have tested no fluoride, whose gap may be several eV too narrow.", "r²SCAN+U can choose the wrong magnetic order, or give one to a crystal that really has none."], "values": {"formation_energy_eV_per_atom": -3.659, "energy_above_hull_meV_per_atom": 33, "band_gap_eV": 4.19, "gap_is_direct": false, "least_direct_gap_eV": 4.27, "density_g_per_cm3": 4.54, "volume_Å3_per_atom": 14.2, "magnetic_order": "ferrimagnetic", "kind_of_order_is_decided_in_this_method": true, "net_moment_μB_per_formula_unit": 0.0, "dimensions_of_bonding": 3, "is_polar": true, "nearest_neighbours_Å": {"Al–F": 1.75, "Mn–F": 2.02, "Ba–F": 2.62}, "neighbours": {"Ba1": "11 F at 2.68 to 3.25 Å [1 more F at 3.45 Å]", "Ba2": "11 F at 2.62 to 3.48 Å [3 more F at 3.75 to 3.81 Å]", "Mn1": "6 F (5 at 2.02 to 2.21 and 1 at 2.49 Å) [MnF₆ octahedron, uneven bonds, angles 76 to 120°; 1 more F at 2.88 Å]", "Mn2": "6 F at 2.03 to 2.28 Å", "Al": "6 F at 1.75 to 1.86 Å [AlF₆ octahedron, angles 85 to 99°]", "F1": "2 Mn at 2.08 and 2.09 Å (108° apart) and 2 Ba at 2.80 and 2.87 Å", "F2": "2 Mn at 2.03 and 2.09 Å (115° apart) and 1 Ba at 2.74 Å", "F3 and F11": "1 Al at 1.82 to 1.85 Å, 1 Mn at 2.16 to 2.21 Å (Al–F–Mn 104 to 114°) and 2 Ba at 2.77 to 3.04 Å", "F4 and F5": "1 Mn at 2.04 to 2.05 Å and 3 Ba (2 at 2.68 to 2.75 and 1 at 3.15 to 3.48 Å)", "F6": "1 Mn at 2.02 Å and 2 Ba at 2.69 and 2.73 Å", "F7": "1 Al at 1.79 Å and 3 Ba (1 at 2.73, 1 at 2.79 and 1 at 3.25 Å)", "F8": "1 Al at 1.75 Å and 1 Ba at 2.62 Å", "F9": "1 Al at 1.81 Å, 1 Mn at 2.28 Å (Al–F–Mn 101°) and 1 Ba at 2.77 Å", "F10": "1 Al at 1.86 Å, 2 Mn at 2.22 and 2.49 Å and 1 Ba at 2.89 Å"}, "shortest_distances_of_other_pairs_Å": {"Mn–Al": 3.15, "Mn–Mn": 3.37, "Ba–Al": 3.6, "Ba–Mn": 3.73}, "lowest_mixture_of_other_formulas": [{"formula": "Ba3Al2F12", "space_group": "Pnnm", "share_of_atoms": 0.531, "formation_energy_eV_per_atom": -4.122, "structure_is_from": "the Materials Project"}, {"formula": "MnF2", "space_group": "P4_2/mnm", "share_of_atoms": 0.281, "formation_energy_eV_per_atom": -2.953, "structure_is_from": "the Materials Project"}, {"formula": "BaMnF4", "space_group": "Cmc2_1", "share_of_atoms": 0.188, "formation_energy_eV_per_atom": -3.58, "structure_is_from": "the Materials Project"}], "energy_above_that_mixture_meV_per_atom": 33}, "structure": {"cell": {"a": 7.361, "c": 14.521}, "sites": [["Ba", "3a", 0.0008, 0.1445, 0], ["Ba", "3a", 0.144, 0.5008, 0.5309], ["Mn", "3a", 0.0458, 0.7079, 0.1116], ["Mn", "3a", 0.4391, 0.1338, 0.6057], ["Al", "3a", 0.5018, 0.1758, 0.1279], ["F", "3a", 0.0078, 0.7613, 0.9737], ["F", "3a", -0.0161, 0.6161, 0.2492], ["F", "3a", 0.0831, 0.4274, 0.85], ["F", "3a", 0.1256, 0.0269, 0.8111], ["F", "3a", 0.1638, 0.3672, 0.3029], ["F", "3a", 0.1661, 0.5218, 0.0817], ["F", "3a", 0.2916, 0.2306, 0.1343], ["F", "3a", 0.4086, 0.0444, 0.0232], ["F", "3a", 0.419, 0.2645, 0.4664], ["F", "3a", 0.5543, 0.2242, 0.749], ["F", "3a", 0.564, 0.2767, 0.2447]], "relaxed_in": "r²SCAN+U (U = 1.7 eV on Mn)", "before_relaxation": {"source": "a calculated one from the Materials Project", "space_group": "P3_2", "cell": {"a": 7.486, "c": 14.499}, "sites": [["Ba", "3a", 0.0095, 0.1434, 0], ["Ba", "3a", 0.1559, 0.5068, 0.5329], ["Mn", "3a", 0.0377, 0.6978, 0.1109], ["Mn", "3a", 0.4318, 0.1263, 0.6076], ["Al", "3a", 0.4981, 0.1781, 0.1277], ["F", "3a", 0.0057, 0.7596, 0.9719], ["F", "3a", 0.0091, 0.6129, 0.2496], ["F", "3a", 0.0841, 0.4257, 0.8435], ["F", "3a", 0.1285, 0.0335, 0.8172], ["F", "3a", 0.1687, 0.3675, 0.3121], ["F", "3a", 0.1721, 0.5268, 0.0736], ["F", "3a", 0.2927, 0.2377, 0.1461], ["F", "3a", 0.3887, 0.0703, 0.0185], ["F", "3a", 0.4234, 0.2738, 0.456], ["F", "3a", 0.5466, 0.2148, 0.7535], ["F", "3a", 0.573, 0.2653, 0.2473]]}}, "notes_on_the_results": {"notes": ["DFT reaches this structure both by itself and after a learned potential has taken the relaxation's first steps. No distortion of lower symmetry was looked for, except any that an order of spins or orbitals brings, so the crystal may be unstable against one.", "Through its 11 F, Ba1 shares faces with 2 Ba, 1 Mn and 1 Al, edges with 4 Ba and 2 Mn, and corners with 1 Ba, 4 Mn and 2 Al. Through its 11 F, Ba2 shares faces with 2 Ba and 1 Al, edges with 2 Ba, 4 Mn and 1 Al, and corners with 3 Ba, 3 Mn and 1 Al. Through its 6 F, Mn1 shares a face with 1 Ba, edges with 3 Ba and 1 Mn, and corners with 2 Ba, 1 Mn (Mn–F–Mn 115°) and 2 Al. Through its 6 F, Mn2 shares edges with 3 Ba, 1 Mn and 1 Al, and corners with 5 Ba, 1 Mn (Mn–F–Mn 115°) and 1 Al. Through its 6 F, Al shares faces with 2 Ba, edges with 1 Ba and 1 Mn, and corners with 3 Ba and 3 Mn.", "No other structure of this formula was found to lie lower.", "Its opposed Mn moments are equal, as in an antiferromagnet, and it counts as ferrimagnetic only because no symmetry relates their sites.", "Occupations of the d shells' natural orbitals, out of 1 for each spin, with U = 1.7 eV on Mn: Mn1, majority 1.00 × 3, 0.99 × 2 and minority 0.09, 0.05, 0.03 × 2, 0.02; Mn2, majority 1.00 × 3, 0.99 × 2 and minority 0.08, 0.05, 0.03 × 2, 0.02.", "The band gap runs from the top of the valence bands at a point near k = (0.61, −0.22, 0.22) in the spin of the positive moments to the bottom of the conduction bands at Γ in the other. The least direct gap within one spin lies at Γ. Here k is in the reciprocal axes of the conventional cell."]}, "run_times": {"relaxation_and_ground_state": ["The learned potential PET-OMat, first guess at the structure, which DFT may not use (48 atoms): 17 s on 4 vCPUs (AMD EPYC).", "r²SCAN+U single point, 26 runs (spin-polarised): from 18 s (48 atoms, 18 k-points, light settings) to 4.1 min (96 atoms, 36 k-points) on 16 vCPUs (AMD EPYC), summing to 20 min.", "r²SCAN+U relaxation, 2 runs (48 atoms, spin-polarised): 31 s (9 k-points, 5 steps) and 55 s (18 k-points, 6 steps) on 16 vCPUs (AMD EPYC).", "r²SCAN+U single point with band energies, 2 runs (48 atoms, 72 k-points, spin-polarised): 60 s (bands at 19 k-points) and 68 s (bands at 21 k-points) on 16 vCPUs (AMD EPYC).", "Together these used 6.2 vCPU-hours."]}}